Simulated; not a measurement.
{"formula": "FeBr2", "space_group": "Ibam", "property": "refractive index and optical absorption", "method": {"name": "r²SCAN+U+rVV10 by independent particles, moved to HSE06's gap, without excitons, local fields, phonons or spin–orbit coupling", "program": "dft", "known_error": "We have no test on magnets, and in our tests on 54 other crystals with direct gaps over 1.2 eV, it missed the refractive index measured below the gap by 3% on average."}, "notes": ["In a magnet one shift for all transitions is crude, and those within an ion's own shell, which colour many such crystals, are missing. Local fields would lower the index and the absorption most for light polarised perpendicular to its chains.", "The onsets share the error of HSE06's gap. In our tests on 44 magnetic insulators of 3d metals, HSE06 missed the measured gap, mostly an edge of absorption, by 0.7 eV on average, and was usually too wide.", "Coordinates of k are in the reciprocal axes of the conventional cell.", "The remaining notes are on the crystal's structure and ground state.", "In our tests on five chlorides and bromides, the gap in r²SCAN with a U was up to 1.5 eV too narrow.", "r²SCAN+U+rVV10 can choose the wrong magnetic order, or give one to a crystal that really has none."], "caution": "The crystal's structure or ground state is in some doubt; see the notes after the results.", "structure": {"cell": {"a": 4.319, "b": 12.548, "c": 6.462}, "sites": [["Fe", "4a", 0, 0, 0.25], ["Br", "8j", 0.2497, 0.1234, 0]], "relaxed_in": "r²SCAN+U+rVV10 (U = 2.5 eV on Fe)", "starting_structure": "a calculated one from the Alexandria database"}, "values": {"refractive_index_at_long_wavelengths": 1.9, "electronic_permittivity": 3.6, "refractive_index_at_589_nm": 1.95, "refractive_index_at_589_nm_by_polarisation": {"along a": 1.89, "along b": 1.93, "along c": 2.02}, "birefringence_at_long_wavelengths": 0.116, "birefringence_at_589_nm": 0.131, "abbe_number": 23, "onset_of_direct_absorption_at_1_per_μm_eV": 3.75, "onset_above_band_gap_eV": 0.22, "onset_of_direct_absorption_at_10_per_μm_eV": 4.42, "direct_absorption_at_589_nm_per_μm": 0, "efficiency_of_an_ideal_solar_cell_0.5_μm_thick_by_direct_absorption_percent": 0.5}, "ground_state": {"method": "r²SCAN+U+rVV10", "program": "dft", "energy_above_hull_meV_per_atom": 99, "magnetic_order": "antiferromagnetic"}, "notes_on_the_results": {"notes": ["Every transition is moved up by 0.69 eV, which makes the least direct gap 3.63 eV, as in HSE06. The band gap in HSE06 is 3.53 eV, and without phonons nothing is absorbed between the two.", "The transition across r²SCAN+U+rVV10's least direct gap, at a point near k = (0, 0, 0.33), is forbidden or nearly so: its Kane energy 2|p|²/m is under 0.01 eV. The first transition at that point whose mean Kane energy is 1 eV or more lies 2.68 eV higher.", "Some polarisation reaches 1 per μm at 3.64 eV, and at 3.80 eV all of them do, a spread of 0.15 eV. By axis, it is first reached at 3.64 eV along a, 3.75 eV along b and 3.72 eV along c. In between, the strongest absorption falls back to 0.95 per μm, at 3.72 eV.", "Up to 11 eV, the mean ε₂, smoothed by 0.1 eV, has peaks of 2.1 at 4.6 eV, 2.9 at 6.0 eV, 2.8 at 7.1 eV and 6.1 at 9.5 eV.", "The remaining notes are on the crystal's structure and ground state.", "The crystal's relaxation moved far from the starting structure.", "The crystal lies 99 meV per atom above another structure of this formula, one from the Materials Project in space group P-3m1."]}, "run_times": {"this_property": ["HSE06 single point with band energies (6 atoms, 48 k-points, bands at 4 k-points, spin-polarised): 53 s on 16 vCPUs (Intel Xeon).", "r²SCAN+U+rVV10 single point with independent-particle optics (6 atoms, 192 k-points, 96-point k-mesh for the optics, 72 bands, k·p interpolation between the k-points, spin-polarised): 2.5 min on 4 vCPUs (Intel Xeon).", "r²SCAN+U+rVV10 single point with independent-particle optics (6 atoms, 192 k-points, 1 k-point for the optics, 24 empty bands, spin-polarised): 2.4 min on 4 vCPUs (Intel Xeon).", "Together these used 34 vCPU-minutes."]}}